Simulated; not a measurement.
{"material": "amorphous SiO₂/largely crystalline HfO₂ with an oxide layer of 50% Ge and 50% Li, at 3.6×10¹⁴ cations/cm²", "family": "thinner and thicker dipole layers between amorphous silica and largely crystalline hafnia", "design": {"dopant": "Li", "codopant": "Ge", "share": 50, "cations": 4}, "added_cations_1e14_per_cm2": {"Ge": 1.81, "Li": 1.81}, "method": "Learned potentials made this structure. NEP89 quenched the two films, and PET-MAD relaxed them, and then, with every mass set to 25 u, melted the middle of the stack at 5000 K, held it at 3200 K for 4.5 ps, cooled it to 1400 K in 9 ps and then to 100 K, and relaxed it. r²SCAN at 500 eV (PAW, Γ point, dipole correction) then relaxed it for up to 12 steps, towards 0.12 eV/Å. Atoms tagged 0 stayed where the potentials put them, and those tagged 2 moved as one body. The undoped stacks' and crystalline oxides' values were calculated beforehand in the DFT code, with the same PAW files. A threshold shift is the vacuum step of a blank, which is the same stack with a layer of HfO₂, less this stack's. The blank's layer has as many cations as this one. What HSE06 adds to the blank is taken from a blank with eight. No cell was tested for whether bonds still join the silica to the hafnia.", "check_against_measurements": "At this dose the method failed its check. With La, Al and Y, mean shifts from the blank were 0.165 V off, where predicting no shift gives 0.166, though the three came out in the measured order. From the stack with no layer, which wasn't the check's zero, they were 0.05 V off. The measured values were interpolated or scaled from other doses, and the other elements and quantities are unchecked at this one. No measured shift was compared for Ge. No measured shift was compared for Li.", "limits": "There is no silicon channel, gate metal or fixed charge, and the layer was put at the interface by hand. The potentials have no explicit long-range electrostatics. PET-MAD's energies favour large dipoles more than r²SCAN's do, so it probably exaggerates differences between layers. The slab's free faces can set its gap. The melt's height is fixed by an assumed volume for each oxide, which the added thickness mostly repeats.", "note": "This is one small glass. Its step scatters from glass to glass by 0.6 to 1.2 V, depending on the layer, so only the mean of many is a prediction. A state's shares are as the DFT code divides it among the atoms, and another division would give other shares.", "zero_of_the_shifts": "The blank only adds HfO₂ to HfO₂, which should shift nothing, yet its vacuum step lies 0.21 ± 0.05 V from that of the stack with no layer, for an unknown cause. So the zero of these shifts is unsure by about that much, and those from the blank were mostly more negative than the measured ones.", "threshold_shift_of_all_cells_V": {"mean": -0.476, "standard_error": 0.076, "cells": 126, "mean_from_the_stack_with_no_layer": -0.257}, "r2SCAN": {"vacuum_step_hafnia_less_silica_eV": -1.385, "slab_gap_eV": 3.507, "highest_filled_state_shares": {"O": 0.94, "Si": 0.05, "Hf": 0.0, "Li": 0.01, "Ge": 0.0}, "lowest_empty_state_shares": {"O": 0.45, "Si": 0.01, "Hf": 0.4, "Li": 0.0, "Ge": 0.13}, "threshold_shift_V": 0.463, "largest_force_left_eV_per_angstrom": 0.103, "dopants": {"Ge": {"effective_coordination_number": 4.42, "oxygen_bond_angstrom": 1.8, "share_of_its_oxygens_on_Si": 0.33, "share_of_its_oxygens_on_Hf": 0.78}, "Li": {"effective_coordination_number": 3.43, "oxygen_bond_angstrom": 2.019, "share_of_its_oxygens_on_Si": 0.71, "share_of_its_oxygens_on_Hf": 0.29}}, "Si_O_Si_bridges": 43, "oxygens_on_one_Si": 10, "O_O_bonds": 0}, "structure_from_the_learned_potentials": {"cell_angstrom": [10.5, 10.5, 28.0], "elements": "O O Si Si Si O O O Si O O Si O O Si O Si O Si Si O O O O O Si O Si O O O O Si O Si Si O O Si O O O O Si O O O O O O Si O O Si O O O O O O Si O Si O Si Si O O O Si Si O O O O O O O Hf O O Hf O Hf O Hf Hf O Hf O Hf Hf O O Hf O O O Hf O O O O O O Hf O O Hf O O Hf O O Hf O Hf O Hf O Hf Hf Hf O Hf O Hf O O O Hf O O O O O O O O O Hf O O Hf O Li O O Ge O Li O Ge", "tags": "111000111001100110111010000111100000001000100111101011110011111010111000221111211121221112211211222122211221112111112111122122111212121122111112111111111", "positions_angstrom": [[5.106, 9.243, 11.259], [9.057, 8.919, 15.539], [0.66, 6.162, 11.239], [5.177, 0.056, 7.067], [10.236, 8.836, 7.452], [8.065, 0.122, 8.766], [2.765, 2.674, 11.695], [3.174, 9.372, 9.434], [9.421, 1.462, 12.282], [1.141, 4.42, 7.846], [4.697, 5.555, 5.886], [1.486, 3.26, 12.448], [0.391, 2.118, 12.558], [2.021, 5.082, 5.481], [1.091, 3.98, 6.28], [1.382, 7.519, 11.826], [4.726, 8.732, 12.803], [6.965, 6.523, 7.029], [9.145, 10.167, 9.896], [4.843, 4.591, 9.719], [1.105, 6.296, 9.668], [5.476, 10.496, 8.63], [8.063, 6.902, 9.383], [4.266, 1.364, 6.668], [8.49, 2.088, 7.037], [3.159, 6.142, 6.012], [2.283, 10.496, 5.696], [4.598, 10.043, 9.948], [1.028, 4.699, 11.803], [1.201, 0.062, 10.66], [5.399, 5.784, 10.658], [9.384, 10.019, 6.657], [2.674, 8.983, 6.21], [4.204, 9.258, 6.787], [2.622, 1.268, 6.68], [8.585, 3.684, 6.693], [8.774, 4.814, 7.874], [2.877, 6.382, 7.599], [2.395, 0.381, 9.733], [6.706, 0.15, 6.46], [2.934, 7.616, 5.328], [1.292, 8.655, 7.041], [0.675, 9.17, 13.955], [8.154, 0.487, 7.188], [1.854, 2.555, 6.101], [8.708, 9.012, 10.93], [3.225, 4.728, 9.528], [2.81, 8.322, 18.946], [5.137, 3.211, 10.521], [9.471, 7.399, 7.26], [4.406, 2.641, 11.872], [7.084, 4.106, 6.102], [6.829, 5.124, 12.928], [9.882, 9.972, 14.507], [9.288, 1.022, 10.735], [7.159, 7.331, 11.817], [10.009, 3.853, 5.847], [5.543, 4.683, 8.25], [1.578, 6.737, 14.22], [9.589, 6.453, 11.418], [8.412, 7.437, 10.86], [3.482, 5.128, 15.469], [1.71, 8.081, 13.348], [2.164, 1.002, 8.24], [6.023, 6.217, 12.091], [2.068, 5.464, 8.662], [9.122, 0.113, 13.204], [3.841, 0.943, 10.392], [5.077, 1.559, 12.859], [8.352, 6.4, 7.892], [6.032, 5.204, 6.776], [10.206, 9.215, 9.033], [9.334, 3.397, 21.028], [1.828, 10.257, 20.409], [2.022, 1.843, 18.869], [10.401, 8.557, 18.224], [7.931, 7.336, 17.347], [9.388, 3.288, 17.195], [3.271, 8.658, 20.857], [2.372, 7.069, 16.898], [9.255, 0.177, 17.697], [6.204, 7.626, 18.609], [9.912, 8.741, 22.672], [5.748, 3.717, 19.524], [1.859, 1.662, 22.334], [3.04, 1.621, 20.671], [8.583, 1.584, 16.289], [4.891, 5.796, 19.543], [5.66, 0.843, 14.773], [4.088, 3.439, 20.823], [8.645, 1.478, 20.823], [0.572, 0.131, 18.738], [5.181, 9.383, 18.162], [6.769, 4.813, 21.568], [5.859, 0.058, 19.728], [1.821, 3.358, 16.832], [9.725, 7.091, 20.786], [7.171, 7.804, 22.598], [5.896, 6.677, 21.647], [4.686, 3.713, 17.805], [9.839, 10.232, 20.532], [1.463, 3.613, 20.534], [1.94, 8.709, 22.487], [6.877, 2.003, 19.852], [10.143, 0.845, 15.345], [0.585, 6.984, 22.247], [1.682, 6.873, 20.549], [7.672, 5.272, 15.649], [3.837, 5.516, 17.418], [4.508, 1.418, 18.901], [1.851, 5.088, 22.557], [3.355, 1.762, 17.206], [10.102, 1.853, 19.289], [8.416, 2.662, 12.577], [8.089, 4.059, 13.958], [0.062, 5.9, 16.838], [8.678, 5.301, 20.788], [10.085, 5.22, 19.123], [0.667, 3.478, 18.534], [2.328, 5.176, 18.779], [1.059, 6.887, 18.465], [2.982, 5.234, 20.848], [0.471, 3.446, 22.228], [4.981, 7.122, 17.065], [8.341, 8.6, 21.194], [9.854, 1.48, 22.515], [3.532, 8.911, 17.109], [7.429, 4.685, 18.876], [4.19, 0.148, 16.091], [7.338, 10.394, 21.191], [1.129, 5.153, 15.269], [9.875, 5.271, 22.568], [4.497, 4.038, 12.882], [5.355, 8.449, 20.41], [7.38, 6.945, 20.198], [10.01, 4.542, 14.393], [3.9, 6.824, 21.909], [4.266, 0.082, 21.095], [7.29, 2.509, 15.0], [7.032, 0.343, 16.205], [8.643, 5.189, 17.316], [2.098, 10.4, 17.355], [4.291, 2.449, 15.39], [0.646, 10.33, 22.121], [2.014, 3.617, 13.993], [7.641, 7.203, 15.334], [5.594, 9.538, 13.892], [4.943, 7.112, 12.915], [8.787, 8.965, 17.414], [3.134, 8.854, 13.224], [1.394, 8.714, 10.234], [7.591, 9.212, 18.94], [3.777, 3.785, 14.41]]}, "structure_after_r2SCAN": {"cell_angstrom": [10.5, 10.5, 28.0], "elements": "O O Si Si Si O O O Si O O Si O O Si O Si O Si Si O O O O O Si O Si O O O O Si O Si Si O O Si O O O O Si O O O O O O Si O O Si O O O O O O Si O Si O Si Si O O O Si Si O O O O O O O Hf O O Hf O Hf O Hf Hf O Hf O Hf Hf O O Hf O O O Hf O O O O O O Hf O O Hf O O Hf O O Hf O Hf O Hf O Hf Hf Hf O Hf O Hf O O O Hf O O O O O O O O O Hf O O Hf O Li O O Ge O Li O Ge", "tags": "111000111001100110111010000111100000001000100111101011110011111010111000221111211121221112211211222122211221112111112111122122111212121122111112111111111", "positions_angstrom": [[5.081, 9.433, 11.304], [8.929, 9.29, 15.453], [0.626, 6.31, 11.191], [5.177, 0.056, 7.067], [10.236, 8.836, 7.452], [8.065, 0.122, 8.766], [2.715, 2.802, 11.684], [3.155, 9.421, 9.476], [9.336, 1.704, 12.162], [1.141, 4.42, 7.846], [4.697, 5.555, 5.886], [1.439, 3.427, 12.418], [0.317, 2.311, 12.479], [2.021, 5.082, 5.481], [1.091, 3.98, 6.28], [1.311, 7.7, 11.749], [4.628, 8.925, 12.816], [6.965, 6.523, 7.029], [9.197, 10.248, 9.888], [4.819, 4.688, 9.696], [1.104, 6.364, 9.626], [5.476, 10.496, 8.63], [8.055, 6.966, 9.364], [4.266, 1.364, 6.668], [8.49, 2.088, 7.037], [3.159, 6.142, 6.012], [2.283, 10.496, 5.696], [4.568, 10.139, 9.947], [1.027, 4.874, 11.784], [1.135, 0.112, 10.633], [5.275, 5.986, 10.552], [9.384, 10.019, 6.657], [2.674, 8.983, 6.21], [4.204, 9.258, 6.787], [2.622, 1.268, 6.68], [8.585, 3.684, 6.693], [8.774, 4.814, 7.874], [2.877, 6.382, 7.599], [2.361, 0.432, 9.744], [6.706, 0.15, 6.46], [2.934, 7.616, 5.328], [1.292, 8.655, 7.041], [0.543, 9.447, 13.836], [8.154, 0.487, 7.188], [1.854, 2.555, 6.101], [8.764, 9.113, 10.952], [3.198, 4.727, 9.533], [2.61, 8.774, 18.83], [5.139, 3.351, 10.551], [9.471, 7.399, 7.26], [4.345, 2.857, 11.881], [7.084, 4.106, 6.102], [6.686, 5.285, 12.742], [9.778, 10.294, 14.41], [9.267, 1.168, 10.643], [7.091, 7.517, 11.726], [10.009, 3.853, 5.847], [5.543, 4.683, 8.25], [1.383, 6.992, 14.146], [9.546, 6.552, 11.403], [8.392, 7.553, 10.823], [3.359, 5.489, 15.35], [1.571, 8.32, 13.265], [2.164, 1.002, 8.24], [5.916, 6.44, 11.969], [2.068, 5.464, 8.662], [8.978, 0.407, 13.127], [3.795, 1.041, 10.347], [5.01, 1.77, 12.852], [8.352, 6.4, 7.892], [6.032, 5.204, 6.776], [10.206, 9.215, 9.033], [9.123, 3.865, 20.9], [1.617, 10.726, 20.281], [1.814, 2.316, 18.737], [10.216, 8.987, 18.112], [7.744, 7.755, 17.225], [9.193, 3.694, 17.086], [3.06, 9.126, 20.73], [2.206, 7.496, 16.78], [9.078, 0.611, 17.598], [6.016, 8.053, 18.481], [9.702, 9.21, 22.545], [5.587, 4.227, 19.454], [1.648, 2.131, 22.206], [2.829, 2.089, 20.543], [8.485, 1.967, 16.151], [4.698, 6.283, 19.456], [5.521, 1.096, 14.734], [3.877, 3.908, 20.696], [8.434, 1.947, 20.695], [0.377, 0.587, 18.628], [5.006, 9.799, 18.023], [6.558, 5.282, 21.44], [5.647, 0.491, 19.601], [1.635, 3.811, 16.702], [9.514, 7.56, 20.659], [6.96, 8.272, 22.471], [5.685, 7.146, 21.52], [4.527, 4.177, 17.751], [9.628, 10.701, 20.405], [1.253, 4.082, 20.406], [1.729, 9.177, 22.36], [6.649, 2.469, 19.73], [10.052, 1.179, 15.233], [0.374, 7.452, 22.12], [1.471, 7.341, 20.421], [7.585, 5.68, 15.433], [3.655, 5.936, 17.289], [4.273, 1.797, 18.751], [1.64, 5.557, 22.429], [3.158, 2.122, 17.093], [9.914, 2.313, 19.182], [8.354, 2.938, 12.403], [7.982, 4.327, 13.791], [-0.081, 6.237, 16.716], [8.468, 5.769, 20.661], [9.878, 5.681, 19.006], [0.459, 3.946, 18.41], [2.136, 5.623, 18.656], [0.867, 7.311, 18.327], [2.771, 5.702, 20.721], [0.26, 3.914, 22.1], [4.812, 7.526, 16.944], [8.13, 9.069, 21.066], [9.644, 1.949, 22.388], [3.35, 9.302, 16.997], [7.234, 5.176, 18.725], [3.979, 0.503, 15.968], [7.127, 10.862, 21.064], [0.96, 5.375, 15.176], [9.664, 5.74, 22.441], [4.384, 4.276, 12.83], [5.144, 8.917, 20.283], [7.171, 7.411, 20.089], [9.896, 4.727, 14.28], [3.69, 7.293, 21.781], [4.056, 0.55, 20.968], [7.185, 2.838, 14.865], [6.92, 0.704, 16.145], [8.467, 5.615, 17.143], [1.922, 10.833, 17.263], [4.242, 2.812, 15.379], [0.436, 10.799, 21.994], [1.936, 3.803, 13.965], [7.462, 7.636, 15.189], [5.458, 9.724, 13.948], [4.867, 7.306, 12.858], [8.596, 9.396, 17.308], [3.027, 9.045, 13.195], [1.384, 8.762, 10.122], [7.407, 9.642, 18.823], [3.679, 4.099, 14.37]]}, "run_times": ["melt and quench of 2 cells with the learned potential PET-MAD, 64 runs (153 atoms): 1,897 to 5,195 s each on 4 vCPUs (AMD EPYC, Intel Xeon).", "r²SCAN relaxation, 127 runs (153 atoms): 91 to 842 s each on 16 vCPUs (AMD EPYC, Intel Xeon).", "HSE06 single point, 4 runs (153 atoms): 380 to 517 s each on 16 vCPUs (AMD EPYC)."]}